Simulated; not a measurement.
{"formula": "InO", "space_group": "I4/mmm", "property": "quasiparticle band gap", "method": {"name": "G₀W₀ from r²SCAN, without phonons or spin–orbit coupling, but for the values that name the coupling", "program": "dft", "known_error": "In our tests on 25 oxides such as SnO₂, CaO and LaAlO₃, G₀W₀ from r²SCAN missed 12 measured band gaps by 0.4 eV on average, either way, and lay 0.3 above 13 edges of absorption."}, "notes": ["For the gap with spin–orbit coupling, each band edge is moved as the coupling moves it in r²SCAN.", "The DFT code gives the quasiparticle levels, and our own scripts extrapolate them in plane waves and k-points and interpolate them onto a denser mesh of k-points.", "Coordinates of k are in the reciprocal axes of the conventional cell."], "values": {"band_gap_eV": 1.91, "gap_type": "direct", "valence_top_at": "zone-boundary point k = (0, 0, 1)", "conduction_bottom_at": "zone-boundary point k = (0, 0, 1)", "least_direct_gap_eV": 1.91, "numerical_error_eV": 0.06, "quasiparticle_weight_at_valence_top": 0.77, "quasiparticle_weight_at_conduction_bottom": 0.81, "gap_between_the_same_states_in_r²SCAN_eV": 1.07, "gap_between_the_same_states_with_bare_exchange_eV": 7.2, "band_gap_with_spin_orbit_eV": 1.91, "least_direct_gap_with_spin_orbit_eV": 1.91}, "structure": {"cell": {"a": 3.914, "c": 9.507}, "sites": [["In", "4e", 0, 0, 0.1458], ["O", "4d", 0, 0.5, 0.25]], "relaxed_in": "r²SCAN", "starting_structure": "a calculated one from the Alexandria database"}, "ground_state": {"method": "r²SCAN", "program": "dft", "energy_above_hull_meV_per_atom": 0, "band_gap_eV": 1.07, "magnetic_order": "none"}, "notes_on_the_results": {"notes": ["On 432 k-points, with the screening and the empty bands cut off at 100 eV, G₀W₀'s gap is an unconverged 1.65 eV. Extrapolating the mesh, from 216 and 432 points, changes that by 0.00 eV. Extrapolating the basis, by runs with harder PAW files and cutoffs of up to 400 eV on a coarser mesh, and by a remainder that is fitted to higher cutoffs in small cells, changes it by +0.26 eV. The numerical error is about ±0.06 eV, mostly from the basis.", "Spin–orbit coupling changes r²SCAN's gap by under 0.02 eV."]}, "run_times": {"this_property": ["G₀W₀@r²SCAN quasiparticle energies with their ground state, 6 runs (4 atoms): from 6 s (2×2×2 k-mesh, 184 bands, 100 eV screening cutoff) to 31 s (2×2×2 k-mesh, 1,350 bands, 400 eV screening cutoff) on 4 vCPUs (AMD EPYC), summing to 85 s.", "G₀W₀@r²SCAN quasiparticle energies with their ground state (4 atoms, 432 k-points, 184 bands, 100 eV screening cutoff): 13 s on 16 vCPUs (AMD EPYC).", "r²SCAN single point with band energies (4 atoms, 128 k-points, bands at 55 k-points): 7 s on 4 vCPUs (AMD EPYC).", "r²SCAN+SOC single point with band energies (4 atoms, 128 k-points, with a search for the band edges over many further k-points): 13 s on 4 vCPUs (AMD EPYC).", "Together these used 10 vCPU-minutes."]}}